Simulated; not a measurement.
{"material": "A free film of monoclinic (P2₁/c) HfO2 with (-111) faces, 6 layers of cations thick, at its crystal's own lattice, bare, doped with 1 × (1 La for Hf and 1 interstitial H) in the cell", "series": ["A free film of monoclinic (P2₁/c) HfO2 with (-111) faces, 6 layers of cations thick, at its crystal's own lattice, bare, doped with 1 × (a dopant's neutral group) in the cell. What changes is the dopant.", "A free film of a compound in the phase monoclinic (P2₁/c) with (-111) faces, 6 layers of cations thick, at its crystal's own lattice, bare, doped with 1 × (1 La for the host's cation and 1 interstitial H) in the cell. What changes is the compound.", "A free film of monoclinic (P2₁/c) HfO2 with (-111) faces, 6 layers of cations thick, at its crystal's own lattice, with both faces ended alike, doped with 1 × (1 La for Hf and 1 interstitial H) in the cell. What changes is the ending.", "A free film of HfO2, 6 layers of cations thick, with 4 in each, at its crystal's own lattice, doped with 1 × (1 La for Hf and 1 interstitial H) in the cell. What changes is the phase and its face."], "method": "Plane-wave PAW DFT in VASP 6.6.1, with static nuclei and a 600 eV cutoff, on a neutral periodic film of Hf23LaO48H with 14 Å of vacuum and a dipole correction. It was cut from the crystal's r²SCAN+rVV10 structure (indexed on a cell of 5.087, 5.183 and 5.249 Å at 90.0°, 99.3° and 90.0°), with a face of 6.693 × 7.262 Å at 63.7°. Energies are on a 1×2 k-mesh that is shifted off Γ. Levels are on a 2×2 one with Γ, which can miss a band's edge, and so are HSE06's energies, as differences from r²SCAN+rVV10's. One-shot HSE06 is HSE06's energy and levels on r²SCAN+rVV10's orbitals, without self-consistency. There is no vibrational energy, substrate or electrode. The cell has 24 cation sites, 4 in each layer, so the dopants aren't dilute. At each depth the learned potential PET-MAD, with an electrostatic term of ours, searched their sites and surroundings, from the undoped film's r²SCAN+rVV10 structure. The dopants stay in the named layers of cations, or for an anion beside them, and anything that only balances their charge may lie about a layer further. The middle is only 2 layers under a face's, so it isn't the bulk. It is both central layers, which dopants may share, so the sign of the vacuum's step there can depend on which the search took. r²SCAN+rVV10 relaxed the lowest few, with every atom free and steps from PET-MAD, and the other functionals' values are single points on the lowest that keeps the phase, or failing that the lowest. For the solution energy the undoped film takes up 1 cation of hexagonal La2O3 and 0.5 H2O and gives off 1 cation of monoclinic HfO2, with molecules as free ones at 0 K. By our own mark, a doped film keeps its phase if the bonds of the half of its cations that lie furthest from the dopants are, as vectors, within 0.16 Å of the undoped film's on average.", "known_errors": ["r²SCAN+rVV10's segregation energies, against 4 estimated from annealed surfaces (Y in ZrO2 and Al2O3, Ca in MgO and Mg in Al2O3): 143% off on average (our mark is 50%), and 3 are too large in size; 4 of 4 have the right sign. This missed our marks. Their trends across dopants, and the solution energies, are unchecked.", "The crystals' ionisation energies in HSE06, one-shot or self-consistent, against 9 from photoemission on oxides and GaN: 7% off on average (our mark is 10%), and 3 are too large in size; the changes between them are 71% off (mark 50%), and 24 of 27 go the right way. This missed our marks.", "A search with twice the effort, from another seed, found a lower form, by over 0.05 eV a cell, in 3 of 35 of the dopants' depths that keep their phase. The largest gain was 1.05 eV a cell, or 70% of their mean solution energy.", "In PBEsol, Quantum ESPRESSO's energies for each area differ from VASP's by 1.1% on average, in 82 of our bare films.", "On average over the 348 of our bare HfO2 films that had both, one-shot HSE06 differs from self-consistent HSE06 by 0.3% in the energy for each area, +0.05 eV (+0.6%) in the ionisation energy and +0.13 eV (+2.5%) in the gap.", "Another code, our DFT code, with its own PAW files, puts the polar, antipolar and tetragonal crystals' r²SCAN+rVV10 energies over the monoclinic's within 2.1 meV per cation of VASP's, and within 3.5%.", "A dopant's own empty level may be further off. One-shot gaps are wider than self-consistent ones by 10% in TiO2, 32% in CeO2, and within 5% of them in our other compounds that had both.", "A doped film often has several nearly tied forms, and which is lowest can change the vacuum's step by 1 eV, or as much as its whole size."], "thickness_at_the_crystal's_density_nm": 1.88, "segregation_energy_eV_per_La": {"about": "The film's energy with the dopants there, over that with them in its middle.", "in the top layer": {"r²SCAN+rVV10": -2.943, "r²SCAN": -2.95, "PBEsol": -2.661, "LDA": -2.7, "one-shot HSE06": -2.975, "methods_agree_on_the_sign": "yes"}, "in the second layer": {"r²SCAN+rVV10": -0.09, "r²SCAN": -0.098, "PBEsol": -0.085, "LDA": -0.084, "one-shot HSE06": -0.111, "methods_agree_on_the_sign": "yes"}}, "about_the_edges": "Against the vacuum beside each face. The film's own edges are its last filled and first empty levels, wherever in the film they lie.", "the_undoped_film's_own_edges_eV": {"r²SCAN+rVV10": {"top": {"ionisation_energy": 6.85, "electron_affinity": 2.66}, "bottom": {"ionisation_energy": 6.85, "electron_affinity": 2.66}, "gap": 4.19}, "one-shot HSE06": {"top": {"ionisation_energy": 7.6, "electron_affinity": 2.2}, "bottom": {"ionisation_energy": 7.6, "electron_affinity": 2.19}, "gap": 5.4}}, "about_the_sites": "Coordinations are Hoppe's effective ones, with their weighted bond lengths, and charges are Bader's.", "with_the_dopants": {"in the top layer": {"search": "PET-MAD relaxed 621 starts, of which 0 left the phase, and r²SCAN+rVV10 relaxed 3. Of PET-MAD's starts, 1 came from the forms that like dopants or hosts take. The others ended +0.00 and +0.19 eV from this one.", "r²SCAN+rVV10_change_in_the_bonds_far_from_them_A": 0.01, "that_change_in_each_layer_from_the_top_A": [0.3, 0.07, 0.02, 0.01, 0.01, 0.01], "solution_energy_eV_per_La": {"r²SCAN+rVV10": -1.959, "r²SCAN": -1.861, "PBEsol": -1.766, "LDA": -2.07, "one-shot HSE06": -1.822, "methods_agree_on_the_sign": "yes"}, "change_from_the_undoped_film_in_the_top's_vacuum_over_the_bottom's_eV": {"r²SCAN+rVV10": -1.39, "r²SCAN": -1.39, "PBEsol": -1.35, "LDA": -1.37}, "the_film's_own_edges_eV": {"r²SCAN+rVV10": {"top": {"ionisation_energy": 5.46, "electron_affinity": 1.29}, "bottom": {"ionisation_energy": 6.84, "electron_affinity": 2.68}, "gap": 4.17}, "one-shot HSE06": {"top": {"ionisation_energy": 6.21, "electron_affinity": 0.88}, "bottom": {"ionisation_energy": 7.6, "electron_affinity": 2.26}, "gap": 5.33}}, "r²SCAN+rVV10_sites": [{"what": "La", "depth_under_the_top_layer_A": -0.38, "coordination": 5.9, "bond_A": 2.385, "bader_charge_e": 2.16}, {"what": "H", "depth_under_the_top_layer_A": -1.97, "distances_to_those_before_A": [3.38]}]}, "in the second layer": {"search": "PET-MAD relaxed 601 starts, of which 0 left the phase, and r²SCAN+rVV10 relaxed 3. Of PET-MAD's starts, 2 came from the forms that like dopants or hosts take. The others ended +0.00 and +0.00 eV from this one.", "r²SCAN+rVV10_change_in_the_bonds_far_from_them_A": 0.02, "that_change_in_each_layer_from_the_top_A": [0.1, 0.25, 0.12, 0.03, 0.01, 0.01], "solution_energy_eV_per_La": {"r²SCAN+rVV10": 0.894, "r²SCAN": 0.992, "PBEsol": 0.81, "LDA": 0.547, "one-shot HSE06": 1.042, "methods_agree_on_the_sign": "yes"}, "change_from_the_undoped_film_in_the_top's_vacuum_over_the_bottom's_eV": {"r²SCAN+rVV10": 0.66, "r²SCAN": 0.66, "PBEsol": 0.61, "LDA": 0.61}, "the_film's_own_edges_eV": {"r²SCAN+rVV10": {"top": {"ionisation_energy": 7.06, "electron_affinity": 3.29}, "bottom": {"ionisation_energy": 6.4, "electron_affinity": 2.63}, "gap": 3.77}, "one-shot HSE06": {"top": {"ionisation_energy": 7.81, "electron_affinity": 2.82}, "bottom": {"ionisation_energy": 7.15, "electron_affinity": 2.16}, "gap": 4.99}}, "r²SCAN+rVV10_sites": [{"what": "La", "depth_under_the_top_layer_A": 3.33, "coordination": 6.6, "bond_A": 2.359, "bader_charge_e": 2.14}, {"what": "H", "depth_under_the_top_layer_A": 5.04, "distances_to_those_before_A": [3.78]}]}, "in the middle": {"search": "PET-MAD relaxed 585 starts, of which 0 left the phase, and r²SCAN+rVV10 relaxed 3. Of PET-MAD's starts, 5 came from the forms that like dopants or hosts take. The others ended +0.09 and +0.16 eV from this one.", "r²SCAN+rVV10_change_in_the_bonds_far_from_them_A": 0.03, "that_change_in_each_layer_from_the_top_A": [0.03, 0.06, 0.25, 0.13, 0.03, 0.01], "solution_energy_eV_per_La": {"r²SCAN+rVV10": 0.984, "r²SCAN": 1.089, "PBEsol": 0.896, "LDA": 0.63, "one-shot HSE06": 1.153, "methods_agree_on_the_sign": "yes"}, "change_from_the_undoped_film_in_the_top's_vacuum_over_the_bottom's_eV": {"r²SCAN+rVV10": 0.63, "r²SCAN": 0.63, "PBEsol": 0.58, "LDA": 0.58}, "the_film's_own_edges_eV": {"r²SCAN+rVV10": {"top": {"ionisation_energy": 6.81, "electron_affinity": 3.22}, "bottom": {"ionisation_energy": 6.18, "electron_affinity": 2.59}, "gap": 3.59}, "one-shot HSE06": {"top": {"ionisation_energy": 7.57, "electron_affinity": 2.75}, "bottom": {"ionisation_energy": 6.94, "electron_affinity": 2.12}, "gap": 4.82}}, "r²SCAN+rVV10_sites": [{"what": "La", "depth_under_the_top_layer_A": 6.49, "coordination": 6.7, "bond_A": 2.358, "bader_charge_e": 2.14}, {"what": "H", "depth_under_the_top_layer_A": 8.19, "distances_to_those_before_A": [3.83]}]}}, "r²SCAN+rVV10_structure_with_the_dopants_in_the_top_layer": {"cell_A": [[6.693, 0.0, 0.0], [3.221, 6.509, 0.0], [0.0, 0.0, 33.0]], "fractional_positions": {"H": "0.5686 0.7492 0.7878", "O": "0.4755 0.8451 0.7678; 0.3229 0.5187 0.7550; 0.8720 0.9405 0.7545; 0.8469 0.5417 0.7390; 0.1148 0.1398 0.7363; 0.4915 0.1568 0.7063; 0.0522 0.6970 0.6955; 0.4349 0.7774 0.6910; 0.7916 0.2316 0.6687; 0.1481 0.3485 0.6578; 0.7073 0.8667 0.6513; 0.3912 0.5140 0.6351; 0.1185 0.8931 0.6253; 0.7986 0.5400 0.6104; 0.3576 0.0646 0.6054; 0.7196 0.1792 0.5934; 0.0963 0.5930 0.5719; 0.4548 0.7137 0.5618; 0.0136 0.2387 0.5554; 0.6962 0.8857 0.5421; 0.4197 0.2614 0.5290; 0.1024 0.9082 0.5156; 0.6614 0.4325 0.5090; 0.0174 0.5569 0.4975; 0.4029 0.9574 0.4780; 0.7593 0.0811 0.4664; 0.3187 0.6062 0.4599; 0.0005 0.2534 0.4469; 0.7237 0.6278 0.4332; 0.4067 0.2754 0.4206; 0.9653 0.8000 0.4139; 0.3222 0.9250 0.4027; 0.7041 0.3271 0.3823; 0.0660 0.4468 0.3713; 0.6216 0.9754 0.3648; 0.3072 0.6193 0.3522; 0.0284 0.9977 0.3385; 0.7147 0.6441 0.3252; 0.2692 0.1699 0.3182; 0.6279 0.2817 0.3067; 0.0175 0.6925 0.2878; 0.3698 0.8223 0.2774; 0.9239 0.3483 0.2710; 0.6002 0.9919 0.2478; 0.3327 0.3548 0.2399; 0.0328 0.0207 0.2291; 0.5665 0.5343 0.2256; 0.9456 0.6647 0.2122", "La": "0.7168 0.2952 0.7398", "Hf": "0.2043 0.8266 0.7358; 0.1684 0.3836 0.7205; 0.7035 0.8335 0.7167; 0.5211 0.2041 0.6421; 0.0370 0.6548 0.6320; 0.4715 0.7549 0.6284; 0.9924 0.2046 0.6208; 0.8163 0.5742 0.5456; 0.3416 0.0222 0.5385; 0.7752 0.1242 0.5327; 0.3000 0.5730 0.5246; 0.1217 0.9419 0.4505; 0.6461 0.3888 0.4428; 0.0785 0.4926 0.4375; 0.6030 0.9393 0.4298; 0.4249 0.3091 0.3560; 0.9500 0.7583 0.3478; 0.3874 0.8551 0.3418; 0.9054 0.3116 0.3347; 0.2477 0.1267 0.2561; 0.7378 0.6764 0.2556; 0.6868 0.2357 0.2474; 0.2008 0.6790 0.2392"}}, "run_times": ["a crystal's r²SCAN+rVV10 relaxation in VASP, with steps from PET-MAD (12 atoms): 473 s on 16 vCPUs (AMD EPYC).", "a search of the faces with the learned potential PET-MAD, 2 runs (72 atoms): 205 to 261 s each on 16 vCPUs (AMD EPYC).", "a film's r²SCAN+rVV10 relaxation in VASP, with steps from PET-MAD, 15 runs (72 to 73 atoms): 794 to 4,014 s each on 16 vCPUs (AMD EPYC, Intel Xeon).", "a search of the dopants' sites with the learned potential PET-MAD, 12 runs (73 atoms): 252 to 456 s each on 32 vCPUs (AMD EPYC, Intel Xeon).", "a search of the dopants' sites with the learned potential PET-MAD, 4 runs (73 atoms): 31 to 99 s each on 8 vCPUs (AMD EPYC).", "a film's single points in VASP, in r²SCAN+rVV10, r²SCAN, PBEsol and the LDA, with Bader's charges by critic2, 4 runs (72 to 73 atoms): 1,076 to 2,889 s each on 16 vCPUs (AMD EPYC, Intel Xeon).", "a film's one-shot HSE06 single point in VASP, after one in r²SCAN+rVV10, 4 runs (72 to 73 atoms): 1,292 to 1,998 s each on 32 vCPUs (AMD EPYC, Intel Xeon).", "a crystal's single points in VASP, in r²SCAN+rVV10, r²SCAN, PBEsol and the LDA, with Bader's charges by critic2, 2 runs (5 to 12 atoms): 186 to 213 s each on 8 vCPUs (AMD EPYC).", "a crystal's one-shot HSE06 single point in VASP, after one in r²SCAN+rVV10, 3 runs (5 to 12 atoms): 135 to 283 s each on 8 vCPUs (AMD EPYC).", "a crystal's r²SCAN+rVV10 relaxation in VASP, with steps from PET-MAD (5 atoms): 461 s on 8 vCPUs (AMD EPYC).", "a crystal's single points in VASP, in r²SCAN+rVV10, r²SCAN, PBEsol and the LDA, with Bader's charges by critic2 (12 atoms): 176 s on 16 vCPUs (AMD EPYC).", "a molecule's r²SCAN+rVV10 relaxation in VASP, and its single points in the other functionals (3 atoms): 457 s on 16 vCPUs (AMD EPYC)."]}